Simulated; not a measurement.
{"material": "CuAu(101) on AlN(11−20) (wurtzite structure)", "family": "metal films on covalent crystals", "design": {"metal": "CuAu(101)", "substrate": "AlN(11-20)"}, "interface": "CuAu(101) on AlN(11−20) (wurtzite structure)", "metal_structure": "L1₀", "model": "A clean film on a clean face, at 0 K. It is strained to a common cell with at least six of its atoms to a layer, and never to a smaller one or a multiple of that, even where the two lattices match, so it usually meets the face at many different sites. The work of adhesion is the work to part them, or twice the metal's surface energy if that is less. The contact angle follows from it by the Young–Dupré equation.", "method": "r²SCAN+rVV10 with PAW at 450 eV, in the DFT code. The learned potential PET-MAD searched for the face's reconstruction and the film's placing, and DFT relaxed the lowest that it found, with the ceramic's lower half held and the film's outer layers rigid. There is no dipole correction. Each material's crystal and surface energy, and an insulator's band edges, were calculated once beforehand, and aren't among this design's timed runs.", "check_against_measurements": {"summary": "This method failed its check. The work of adhesion was compared with published wetting, mostly read at second hand. Nearly all is of liquid drops, whose works were divided by 0.78, the median ratio of the liquids' measured tensions to the calculated surface energies. On 27 pairs, changes were 0.65 J/m² off, where 0.45 was allowed and predicting none gives 0.61, and the values were 0.7 J/m² too high on average, perhaps because the measured faces were oxidised. Changes of metal on one crystal were 0.44 off, against 0.70, and changes of crystal 0.92, against 0.36. The angle was not scored, and the height and the barrier are unchecked. Only six of the listed crystals were compared, and no film of Sb, Bi or a compound.", "properties": {}}, "warnings": ["The film is perfectly ordered, and none of its elements is let gather at a face. Its contact angle is only formal."], "caution": "Some of these results are doubtful; see the notes after them.", "work_of_adhesion_J_per_m2": 1.97, "work_to_part_J_per_m2": 1.97, "work_to_part_before_sides_relax_J_per_m2": 2.45, "work_to_part_by_PET_MAD_J_per_m2": 1.47, "given_back_as_sides_relax_J_per_m2": {"film": 0.26, "ceramic": 0.22}, "contact_angle_degrees": 66, "metal_surface_energy_J_per_m2": 1.41, "ceramic_surface_energy_mean_of_both_faces_J_per_m2": 2.71, "first_layer_above_highest_ceramic_atom_angstrom": 2.11, "first_layer_to_nearest_ceramic_atom": {"Au–Al": {"least_angstrom": 2.51, "mean_angstrom": 2.52, "film_atoms": 4, "film_atoms_near_the_least": 4, "near_means_within_angstrom": 0.35}, "Au–N": {"least_angstrom": 3.36, "mean_angstrom": 3.41, "film_atoms": 4, "film_atoms_near_the_least": 4, "near_means_within_angstrom": 0.35}, "Cu–Al": {"least_angstrom": 2.71, "mean_angstrom": 2.73, "film_atoms": 4, "film_atoms_near_the_least": 4, "near_means_within_angstrom": 0.35}, "Cu–N": {"least_angstrom": 2.0, "mean_angstrom": 2.02, "film_atoms": 4, "film_atoms_near_the_least": 4, "near_means_within_angstrom": 0.35}}, "in_the_top_angstrom_of_a_cell_of_the_bare_face": "2 N and 2 Al", "area_angstrom2": 53.5, "film_principal_strains": [0.0569, -0.0204], "angle_as_laid_between_film_shortest_in_plane_bond_and_face_shortest_repeat_degrees": 28.4, "k_mesh": [5, 3, 1], "electron_barrier_with_HSE06_edges_eV": 3.24, "ceramic_HSE06_gap_on_its_mesh_eV": 5.63, "barrier_range_over_the_middle_atoms_eV": 0.1, "barrier_definition": "The bulk's HSE06 conduction edge, lined up on the electrostatic potential at the slab's middle atoms, less the slab's r²SCAN+rVV10 Fermi level. The range is the span of those atoms' line-ups. That span is between single sites of a thin, relaxed slab, and isn't the mean's error. In 173 test designs the innermost atoms alone moved the mean by at most about 0.25 eV.", "bulk_HSE06_and_r2SCAN_edges_seconds_on_16_CPUs": 20, "crystals": ["CuAu is indexed in P4/mmm, with a = 2.845 Å, c = 3.533 Å, as DFT relaxed it. It started from the Crystallography Open Database's entry 9004223, which PET-MAD relaxed first."], "structure_relaxed_by_PET_MAD": {"cell_angstrom": [[-5.374, 0.0, 0.0], [0.0, -9.945, 0.0], [0.0, 0.0, 27.557]], "elements": ["Al", "Al", "Al", "Al", "N", "N", "N", "N", "Al", "Al", "N", "N", "Al", "Al", "N", "N", "Al", "Al", "N", "N", "Al", "Al", "N", "N", "Al", "Al", "Al", "Al", "N", "N", "N", "N", "Al", "Al", "Al", "Al", "N", "N", "N", "N", "Al", "Al", "N", "N", "Al", "Al", "N", "N", "Cu", "Cu", "Cu", "Cu", "Au", "Au", "Au", "Au", "Cu", "Cu", "Cu", "Cu", "Au", "Au", "Au", "Au", "Cu", "Cu", "Cu", "Cu", "Au", "Au", "Au", "Au", "Cu", "Cu", "Cu", "Cu", "Au", "Au", "Au", "Au"], "positions_angstrom": [[-0.736, -5.057, 5.665], [-0.736, -0.084, 5.665], [-4.64, -2.571, 5.665], [-4.64, -7.544, 5.665], [-0.895, -1.849, 5.5], [-0.895, -6.821, 5.5], [-4.481, -4.335, 5.5], [-4.481, -9.308, 5.5], [-3.575, -4.956, 6.987], [-3.575, -9.928, 6.987], [-3.582, -1.881, 7.018], [-3.582, -6.853, 7.018], [-1.8, -2.469, 6.987], [-1.8, -7.442, 6.987], [-1.794, -4.367, 7.019], [-1.794, -9.339, 7.019], [-0.896, -4.969, 8.59], [-0.896, -9.942, 8.59], [-0.896, -1.894, 8.59], [-0.896, -6.867, 8.59], [-4.479, -2.483, 8.59], [-4.479, -7.456, 8.59], [-4.479, -4.38, 8.59], [-4.479, -9.353, 8.59], [-3.579, -4.972, 10.128], [-3.583, -9.944, 10.132], [-1.792, -2.485, 10.127], [-1.794, -7.458, 10.132], [-3.583, -1.896, 10.143], [-3.587, -6.87, 10.148], [-1.787, -4.384, 10.145], [-1.791, -9.355, 10.146], [-0.883, -4.975, 11.711], [-0.895, -9.945, 11.717], [-4.48, -2.488, 11.713], [-4.489, -7.458, 11.718], [-0.876, -1.885, 11.683], [-0.887, -6.861, 11.697], [-4.486, -4.374, 11.688], [-4.497, -9.345, 11.695], [-3.526, -4.998, 13.144], [-3.54, -0.038, 13.145], [-3.549, -1.869, 13.206], [-3.57, -6.834, 13.219], [-1.834, -2.523, 13.132], [-1.852, -7.486, 13.153], [-1.804, -4.358, 13.207], [-1.829, -9.319, 13.21], [-3.436, -1.933, 15.27], [-1.867, -9.458, 15.244], [-1.796, -4.423, 15.244], [-3.592, -6.94, 15.24], [-4.499, -4.385, 15.424], [-6.077, -1.931, 15.352], [-0.881, -6.933, 15.497], [0.77, -9.421, 15.468], [-3.388, -3.355, 17.555], [-4.758, -11.006, 17.622], [-2.138, -5.799, 17.498], [-0.631, -8.537, 17.614], [-0.749, -3.498, 17.676], [-2.1, -10.856, 17.59], [-4.746, -5.978, 17.707], [-3.217, -8.285, 17.606], [-1.005, -2.012, 19.841], [-2.349, -9.471, 19.841], [-5.036, -4.499, 19.841], [-3.692, -6.985, 19.841], [-2.349, -4.499, 19.841], [-3.692, -2.012, 19.841], [-1.005, -6.985, 19.841], [-5.036, -9.471, 19.841], [-2.591, -2.991, 22.057], [-3.934, -10.45, 22.057], [-1.247, -5.477, 22.057], [-5.278, -7.963, 22.057], [-5.278, -2.991, 22.057], [-1.247, -10.45, 22.057], [-3.934, -5.477, 22.057], [-2.591, -7.963, 22.057]]}, "structure_relaxed_by_DFT": {"cell_angstrom": [[-5.374, 0.0, 0.0], [0.0, -9.945, 0.0], [0.0, 0.0, 27.557]], "elements": ["Al", "Al", "Al", "Al", "N", "N", "N", "N", "Al", "Al", "N", "N", "Al", "Al", "N", "N", "Al", "Al", "N", "N", "Al", "Al", "N", "N", "Al", "Al", "Al", "Al", "N", "N", "N", "N", "Al", "Al", "Al", "Al", "N", "N", "N", "N", "Al", "Al", "N", "N", "Al", "Al", "N", "N", "Cu", "Cu", "Cu", "Cu", "Au", "Au", "Au", "Au", "Cu", "Cu", "Cu", "Cu", "Au", "Au", "Au", "Au", "Cu", "Cu", "Cu", "Cu", "Au", "Au", "Au", "Au", "Cu", "Cu", "Cu", "Cu", "Au", "Au", "Au", "Au"], "positions_angstrom": [[-0.736, -5.057, 5.665], [-0.736, -0.084, 5.665], [-4.64, -2.571, 5.665], [-4.64, -7.544, 5.665], [-0.895, -1.849, 5.5], [-0.895, -6.821, 5.5], [-4.481, -4.335, 5.5], [-4.481, -9.308, 5.5], [-3.575, -4.956, 6.987], [-3.575, -9.928, 6.987], [-3.582, -1.881, 7.018], [-3.582, -6.853, 7.018], [-1.8, -2.469, 6.987], [-1.8, -7.442, 6.987], [-1.794, -4.367, 7.019], [-1.794, -9.339, 7.019], [-0.896, -4.969, 8.59], [-0.896, -9.942, 8.59], [-0.896, -1.894, 8.59], [-0.896, -6.867, 8.59], [-4.479, -2.483, 8.59], [-4.479, -7.456, 8.59], [-4.479, -4.38, 8.59], [-4.479, -9.353, 8.59], [-3.583, -4.974, 10.13], [-3.587, -9.946, 10.134], [-1.793, -2.488, 10.126], [-1.795, -7.46, 10.133], [-3.582, -1.897, 10.134], [-3.586, -6.871, 10.139], [-1.793, -4.385, 10.135], [-1.797, -9.356, 10.136], [-0.894, -4.979, 11.704], [-0.907, -9.945, 11.711], [-4.479, -2.489, 11.704], [-4.488, -7.462, 11.71], [-0.874, -1.884, 11.665], [-0.886, -6.863, 11.685], [-4.499, -4.373, 11.672], [-4.51, -9.346, 11.68], [-3.552, -4.992, 13.148], [-3.568, -0.029, 13.154], [-3.532, -1.861, 13.164], [-3.556, -6.828, 13.176], [-1.821, -2.518, 13.128], [-1.838, -7.48, 13.164], [-1.833, -4.352, 13.164], [-1.857, -9.314, 13.173], [-3.482, -1.946, 15.206], [-1.854, -9.447, 15.191], [-1.829, -4.425, 15.184], [-3.651, -6.924, 15.176], [-4.552, -4.38, 15.362], [-6.112, -1.926, 15.31], [-0.918, -6.948, 15.462], [0.774, -9.438, 15.426], [-3.417, -3.377, 17.474], [-4.838, -11.05, 17.561], [-2.168, -5.788, 17.435], [-0.627, -8.591, 17.541], [-0.77, -3.512, 17.592], [-2.173, -10.88, 17.499], [-4.763, -5.993, 17.613], [-3.2, -8.275, 17.515], [-0.978, -2.003, 19.725], [-2.322, -9.462, 19.725], [-5.009, -4.49, 19.725], [-3.665, -6.976, 19.725], [-2.322, -4.49, 19.725], [-3.665, -2.003, 19.725], [-0.978, -6.976, 19.725], [-5.009, -9.462, 19.725], [-2.564, -2.982, 21.941], [-3.907, -10.44, 21.941], [-1.22, -5.468, 21.941], [-5.251, -7.954, 21.941], [-5.251, -2.982, 21.941], [-1.22, -10.44, 21.941], [-3.907, -5.468, 21.941], [-2.564, -7.954, 21.941]]}, "notes_on_the_results": {"warnings": ["The first layer's atoms have moved sideways against one another by 1.3 Å in rms, so that layer has turned or rearranged under the rest of the film, and the results are for that structure. In PET-MAD this placing takes 1.47 J/m² to part, against a median of 1.20 for all 16.", "Relaxed from where they part, the two sides would give 2.07 J/m². The work to part is less, since a side lies lower when it's relaxed as it was first made."]}, "run_times": ["search of a film's placings with PET-MAD (80 atoms): 68 s on 16 vCPUs (AMD EPYC).", "r²SCAN+rVV10 relaxation of a slab, 5 runs (32 to 80 atoms): 71 to 347 s each on 16 vCPUs (Intel Xeon).", "r²SCAN+rVV10 levels of a slab (80 atoms): 147 s on 16 vCPUs (Intel Xeon)."]}